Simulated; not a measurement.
{"formula": "PdAu2Bi", "space_group": "Pmmn", "property": "Bader charges", "method": {"name": "r²SCAN, with Bader's analysis of the density", "program": "our DFT code", "known_error": "In our tests on over 100 crystals, our DFT code's and VASP's mean charges of an element differed by 0.01 e in the median, and by about 0.3 e at most, in perchlorates, where our DFT code's match a calculation with all the electrons."}, "notes": ["A Bader charge is not an oxidation state: in a salt it's usually smaller, and in an alloy it also counts how the atoms share the space.", "Our own script averages the atoms' charges, and gives any maximum of the density on a bond between two like atoms of a non-metal or metalloid to those atoms.", "Electrons between the atoms, as in an electride, count as an atom's unless the density has a maximum there.", "The values leave out spin–orbit coupling."], "values": {"mean_charges_e": {"Pd": -0.19, "Au": -0.24, "Bi": 0.67}, "mean_basin_volumes_Å3": {"Pd": 17.4, "Au": 19.8, "Bi": 22.3}}, "structure": {"origin_choice": 2, "cell": {"a": 4.562, "b": 5.69, "c": 6.102}, "sites": [["Pd", "2a", 0.25, 0.25, 0.2219], ["Au", "4e", 0.25, 0.0018, 0.636], ["Bi", "2b", 0.25, 0.75, 0.0926]], "relaxed_in": "r²SCAN", "starting_structure": "a calculated one from the Alexandria database"}, "ground_state": {"method": "r²SCAN", "program": "our DFT code", "energy_above_hull_meV_per_atom": 61, "magnetic_order": "none"}, "run_times": {"this_property": ["Our DFT code, r²SCAN single point with Bader charges (8 atoms, 588 k-points): 30 s on 4 vCPUs (AMD EPYC)."]}}